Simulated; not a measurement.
{"material": "amorphous La₀.₈Ta₀.₂O₁.₇ on Si", "family": "amorphous insulators on silicon, germanium and other cubic channels", "design": {"channel": "Si", "host": "La", "guest": "Ta", "share": 0.2, "nitrogen": 0}, "what": "one periodic stack of amorphous La₀.₈Ta₀.₂O₁.₇ and Si(001), with two interfaces", "formula": "La32Ta8O84Si88", "method": "A stack is periodic, with two abrupt interfaces on Si(001), and has no native oxide, interlayer, hydrogen or fixed charge. The insulator has just enough extra anions to take the electrons of the faces' cut bonds. The insulator was melted and quenched between the faces by the learned potential PET-MAD, with every mass set to 25 u, under restraints that keep the channel whole, its back bonds free of anions, the anions apart and the film unpolarised. Then r²SCAN relaxed it for up to about eight steps at one k-point, with the channel's inner planes held, and lined up the two sides by the potentials at their atoms. The insulator's edges are medians over 6 cells of the glass alone, which PET-MAD quenched and r²SCAN relaxed. They are from PBE0 with 1/ε∞ of exact exchange, in one snapshot of PET-MAD's zero-point and 300 K vibrations. The channel's edges are HSE06's at r²SCAN's lattice, with the valence edge raised as spin–orbit coupling raises r²SCAN's. The code is our DFT code, but for the channel's lattice and spin–orbit shift and the glass's ε∞, which are VASP's.", "check_against_measurements": {"summary": "This method failed its check, against internal photoemission from one group on 12 channels and photoemission from seven groups on silicon. Between channels, a change in the insulator's conduction edge over the channel's valence edge was 0.68 eV off (root mean square), where 0.5 was allowed and predicting no change gives 0.70. A change of insulator was 0.69 eV off for electrons, against 0.64, and 0.87 for holes, against 0.92. Without silica, both were about twice as far off as predicting no change. Against internal photoemission, the conduction edges of insulators other than silica lay 0.5 eV too low on silicon, on average, and 0.5 eV too high on germanium. Barriers for holes were 0.7 eV too high on average, and Al₂O₃'s and HfO₂'s on silicon 0.9 to 2.3 eV too high. Nine of the alloy channels weren't compared, SiGe among them. The channel's gap, which the barrier for electrons subtracts, is unchecked, as are the density, the permittivity and the bonds.", "properties": {}}, "caveats": ["The potential feels no long-range field, and it sets where the ions near the interface end up, and so the interface's dipole. Melting eight pairs again in r²SCAN moved their mean barriers by up to 0.7 eV, and the standard errors leave that out.", "A stack has a gap if r²SCAN gives it over 0.3 eV at its one k-point. The others are averaged in, and the mean is unsound if they are the majority.", "By our own rule, a cell is partly crystallised if its cations' strongest Bragg peak is over half a perfect crystal's. Glassy ones have 0.15 to 0.4 of it, and some lie between.", "The hybrid's gaps of these glasses can miss those of real films by about 2 eV either way. Silica's is 9.9 eV against a measured 8.9 (Afanas'ev and Stesmans, 2000)."], "against_photoemission": "This very pair wasn't compared. In the check's AlLaO₃ on Si, the insulator's conduction edge over the channel's valence edge is within 0.1 eV of one group's measured value, and the barrier for holes is 0.36 eV above what follows from that group's gap of the insulator. In the check's LaLuO₃ on Si, the insulator's conduction edge over the channel's valence edge is 0.12 eV below one group's measured value, and the barrier for holes is 0.21 eV above what follows from that group's gap of the insulator. In the check's LaScO₃ on Si, the insulator's conduction edge over the channel's valence edge is 0.18 eV below one group's measured value, and the barrier for holes is within 0.1 eV of what follows from that group's gap of the insulator. This design may miss by another amount.", "this_stack": {"electron_barrier_ev": 1.848, "hole_barrier_ev": 2.524, "r2scan_gap_at_one_k_point_ev": 1.209}, "mean_of_all_stacks": {"electron_barrier_ev": 2.065, "hole_barrier_ev": 2.306, "percent_with_a_gap": 90.0}, "partly_crystallised": false, "strongest_bragg_peak_of_the_cations": 0.322, "mean_atom_of_the_channel_faces": {"bonds_to_insulator_anions": 2.0, "bonds_to_insulator_cations": 0.0, "bonds_along_the_face": 0.0, "share_with_under_four_bonds": 0.0}, "largest_force_left_ev_angstrom": 0.18, "quench_ps": 14.1, "structure_from_learned_potential": {"lattice_angstrom": [[10.88, 0.0, 0.0], [0.0, 10.88, 0.0], [0.0, 0.0, 31.72]], "sites_fractional": [["Si", 0.9874, 0.9748, 0.4307], ["Si", 0.2774, 0.2651, 0.4298], ["Si", 0.035, 0.5067, 0.4291], ["Si", 0.239, 0.7264, 0.4293], ["Si", 0.5232, 0.0193, 0.4293], ["Si", 0.7387, 0.227, 0.4272], ["Si", 0.4835, 0.486, 0.4279], ["Si", 0.7745, 0.7677, 0.4326], ["Si", 0.1358, 0.3693, 0.3852], ["Si", 0.3821, 0.1249, 0.3863], ["Si", 0.1285, 0.8702, 0.3875], ["Si", 0.3776, 0.6241, 0.3849], ["Si", 0.6287, 0.3746, 0.3873], ["Si", 0.8803, 0.1173, 0.3865], ["Si", 0.6323, 0.8738, 0.3882], ["Si", 0.881, 0.6202, 0.3903], ["Si", 0.0013, 0.2488, 0.344], ["Si", 0.2511, 0.0002, 0.3445], ["Si", 0.0, 0.7478, 0.3442], ["Si", 0.2519, 0.5004, 0.342], ["Si", 0.5026, 0.2521, 0.3429], ["Si", 0.7513, 0.9986, 0.343], ["Si", 0.5036, 0.7527, 0.3441], ["Si", 0.7529, 0.5018, 0.3449], ["Si", 0.125, 0.125, 0.3001], ["Si", 0.375, 0.375, 0.3001], ["Si", 0.125, 0.625, 0.3001], ["Si", 0.375, 0.875, 0.3001], ["Si", 0.625, 0.125, 0.3001], ["Si", 0.875, 0.375, 0.3001], ["Si", 0.625, 0.625, 0.3001], ["Si", 0.875, 0.875, 0.3001], ["Si", 0.0, 0.0, 0.2572], ["Si", 0.25, 0.25, 0.2572], ["Si", 0.0, 0.5, 0.2572], ["Si", 0.25, 0.75, 0.2572], ["Si", 0.5, 0.0, 0.2572], ["Si", 0.75, 0.25, 0.2572], ["Si", 0.5, 0.5, 0.2572], ["Si", 0.75, 0.75, 0.2572], ["Si", 0.125, 0.375, 0.2144], ["Si", 0.375, 0.125, 0.2144], ["Si", 0.125, 0.875, 0.2144], ["Si", 0.375, 0.625, 0.2144], ["Si", 0.625, 0.375, 0.2144], ["Si", 0.875, 0.125, 0.2144], ["Si", 0.625, 0.875, 0.2144], ["Si", 0.875, 0.625, 0.2144], ["Si", 0.0, 0.25, 0.1715], ["Si", 0.25, 0.0, 0.1715], ["Si", 0.0, 0.75, 0.1715], ["Si", 0.25, 0.5, 0.1715], ["Si", 0.5, 0.25, 0.1715], ["Si", 0.75, 0.0, 0.1715], ["Si", 0.5, 0.75, 0.1715], ["Si", 0.75, 0.5, 0.1715], ["Si", 0.125, 0.125, 0.1286], ["Si", 0.375, 0.375, 0.1286], ["Si", 0.125, 0.625, 0.1286], ["Si", 0.375, 0.875, 0.1286], ["Si", 0.625, 0.125, 0.1286], ["Si", 0.875, 0.375, 0.1286], ["Si", 0.625, 0.625, 0.1286], ["Si", 0.875, 0.875, 0.1286], ["Si", 0.9992, 0.0014, 0.0861], ["Si", 0.2464, 0.2532, 0.0859], ["Si", 0.9997, 0.5, 0.084], ["Si", 0.2461, 0.7534, 0.0854], ["Si", 0.4957, 0.0042, 0.0845], ["Si", 0.7492, 0.2508, 0.0848], ["Si", 0.501, 0.4988, 0.0869], ["Si", 0.7489, 0.7513, 0.0858], ["Si", 0.1218, 0.3715, 0.0402], ["Si", 0.3676, 0.1309, 0.0416], ["Si", 0.1244, 0.8815, 0.0418], ["Si", 0.3694, 0.6201, 0.0461], ["Si", 0.6272, 0.3798, 0.0422], ["Si", 0.8747, 0.1246, 0.0426], ["Si", 0.6212, 0.8761, 0.0429], ["Si", 0.8751, 0.629, 0.0418], ["Si", 0.0105, 0.2299, 0.9969], ["Si", 0.2246, 0.0265, 0.997], ["Si", 0.9816, 0.774, 0.0001], ["Si", 0.2674, 0.4833, 0.0002], ["Si", 0.4781, 0.2773, 0.0019], ["Si", 0.7668, 0.981, 0.0008], ["Si", 0.509, 0.7265, 0.0055], ["Si", 0.7321, 0.5254, 0.9987], ["La", 0.8572, 0.716, 0.8106], ["O", 0.6495, 0.9381, 0.5392], ["O", 0.3799, 0.6036, 0.8765], ["O", 0.2906, 0.9707, 0.9557], ["O", 0.8493, 0.8319, 0.6058], ["Ta", 0.8183, 0.3841, 0.8099], ["O", 0.9614, 0.6557, 0.7367], ["La", 0.7124, 0.2776, 0.9121], ["O", 0.5473, 0.87, 0.7293], ["O", 0.0023, 0.205, 0.6377], ["La", 0.2596, 0.9817, 0.5096], ["La", 0.4348, 0.3854, 0.5214], ["O", 0.2595, 0.0958, 0.8323], ["O", 0.6343, 0.7156, 0.5786], ["O", 0.724, 0.7223, 0.4781], ["O", 0.6288, 0.1263, 0.4439], ["La", 0.3157, 0.3707, 0.7116], ["O", 0.2313, 0.2116, 0.4745], ["O", 0.6865, 0.0796, 0.7513], ["O", 0.9078, 0.3545, 0.5544], ["O", 0.6684, 0.1619, 0.5952], ["O", 0.7719, 0.4936, 0.9508], ["O", 0.3813, 0.8796, 0.56], ["O", 0.1572, 0.5821, 0.6017], ["O", 0.9453, 0.2904, 0.9566], ["O", 0.7526, 0.5221, 0.7842], ["O", 0.4118, 0.1647, 0.552], ["La", 0.6676, 0.3794, 0.6123], ["La", 0.2392, 0.8042, 0.6142], ["La", 0.5898, 0.6392, 0.9094], ["O", 0.941, 0.6494, 0.5251], ["O", 0.1465, 0.3648, 0.8823], ["O", 0.0719, 0.7919, 0.802], ["La", 0.3589, 0.9827, 0.7049], ["O", 0.2298, 0.3659, 0.5601], ["O", 0.444, 0.3649, 0.6014], ["La", 0.2199, 0.6287, 0.8181], ["O", 0.7739, 0.2773, 0.6715], ["O", 0.4234, 0.8362, 0.6522], ["Ta", 0.3126, 0.4898, 0.6078], ["O", 0.2034, 0.5569, 0.7413], ["La", 0.6861, 0.1441, 0.5243], ["O", 0.8093, 0.8661, 0.7637], ["La", 0.9304, 0.9766, 0.9106], ["O", 0.7199, 0.0313, 0.9553], ["La", 0.5283, 0.4967, 0.8075], ["O", 0.8344, 0.5522, 0.6064], ["O", 0.6302, 0.5703, 0.6499], ["Ta", 0.0412, 0.5063, 0.7404], ["La", 0.8878, 0.857, 0.5321], ["O", 0.5049, 0.839, 0.8868], ["La", 0.5277, 0.9804, 0.6037], ["O", 0.0215, 0.0481, 0.8084], ["La", 0.0128, 0.4913, 0.9204], ["O", 0.9968, 0.4748, 0.7986], ["O", 0.134, 0.6189, 0.4425], ["La", 0.9704, 0.2099, 0.7073], ["O", 0.2172, 0.9494, 0.7608], ["O", 0.1213, 0.8301, 0.5473], ["O", 0.3044, 0.8272, 0.8381], ["O", 0.6386, 0.3762, 0.5384], ["La", 0.5255, 0.7717, 0.5141], ["O", 0.1067, 0.6356, 0.8777], ["O", 0.8026, 0.2717, 0.4711], ["O", 0.8752, 0.8793, 0.9857], ["La", 0.8075, 0.4932, 0.5081], ["La", 0.8454, 0.0679, 0.6227], ["O", 0.9876, 0.43, 0.6911], ["La", 0.7915, 0.0467, 0.8144], ["O", 0.1712, 0.8932, 0.6737], ["O", 0.5308, 0.2236, 0.9582], ["O", 0.8867, 0.0023, 0.6969], ["O", 0.3811, 0.3755, 0.4428], ["O", 0.6451, 0.0304, 0.669], ["La", 0.2388, 0.7605, 0.9182], ["O", 0.1692, 0.1186, 0.5652], ["O", 0.4283, 0.681, 0.7856], ["Ta", 0.7442, 0.6925, 0.6219], ["O", 0.6628, 0.3001, 0.8079], ["La", 0.0103, 0.4104, 0.6153], ["O", 0.3759, 0.3824, 0.9852], ["O", 0.0055, 0.4424, 0.4742], ["O", 0.4624, 0.9645, 0.4717], ["O", 0.5694, 0.4389, 0.8872], ["Ta", 0.2915, 0.2085, 0.5925], ["La", 0.5041, 0.0092, 0.932], ["Ta", 0.4837, 0.8043, 0.8279], ["O", 0.1165, 0.9208, 0.8806], ["O", 0.3732, 0.5771, 0.559], ["O", 0.5399, 0.9512, 0.8088], ["O", 0.0459, 0.02, 0.475], ["La", 0.514, 0.6691, 0.6985], ["O", 0.5239, 0.5415, 0.4733], ["La", 0.1202, 0.2606, 0.8201], ["O", 0.5507, 0.1395, 0.8781], ["Ta", 0.7037, 0.9308, 0.7143], ["O", 0.3513, 0.102, 0.6354], ["O", 0.0384, 0.7273, 0.9561], ["Ta", 0.1594, 0.9468, 0.8212], ["La", 0.0332, 0.8622, 0.7265], ["O", 0.5064, 0.4479, 0.7338], ["O", 0.2866, 0.767, 0.4759], ["O", 0.8339, 0.8745, 0.8589], ["La", 0.4582, 0.156, 0.8136], ["O", 0.3536, 0.5618, 0.6593], ["O", 0.8491, 0.415, 0.8665], ["La", 0.0236, 0.2238, 0.5128], ["O", 0.8797, 0.8738, 0.4463], ["O", 0.8954, 0.2537, 0.7807], ["La", 0.1434, 0.6306, 0.5239], ["O", 0.6196, 0.6283, 0.9904], ["O", 0.1106, 0.1202, 0.9819], ["La", 0.6278, 0.2555, 0.7204], ["O", 0.1325, 0.3166, 0.7472], ["O", 0.8434, 0.1413, 0.8772], ["O", 0.4512, 0.7623, 0.9604], ["O", 0.356, 0.3578, 0.8233], ["O", 0.8824, 0.0774, 0.5454], ["O", 0.4228, 0.186, 0.7322], ["O", 0.7193, 0.7797, 0.6777], ["La", 0.3513, 0.3985, 0.8995], ["O", 0.2232, 0.5339, 0.9544], ["O", 0.6237, 0.6891, 0.8365], ["O", 0.2341, 0.3423, 0.6392]]}, "structure_after_r2scan": {"lattice_angstrom": [[10.88, 0.0, 0.0], [0.0, 10.88, 0.0], [0.0, 0.0, 31.72]], "sites_fractional": [["Si", 0.9866, 0.9777, 0.4291], ["Si", 0.2747, 0.2678, 0.4294], ["Si", 0.0296, 0.5084, 0.4281], ["Si", 0.2361, 0.7261, 0.4283], ["Si", 0.5198, 0.0182, 0.4287], ["Si", 0.7369, 0.226, 0.4258], ["Si", 0.484, 0.4867, 0.4269], ["Si", 0.7729, 0.7734, 0.4298], ["Si", 0.1324, 0.3706, 0.385], ["Si", 0.3783, 0.125, 0.3864], ["Si", 0.1272, 0.8708, 0.3867], ["Si", 0.3771, 0.6251, 0.3845], ["Si", 0.6282, 0.3751, 0.3865], ["Si", 0.879, 0.1184, 0.3852], ["Si", 0.6294, 0.8762, 0.3866], ["Si", 0.8786, 0.6225, 0.3892], ["Si", 0.0009, 0.2491, 0.3432], ["Si", 0.2505, 0.9999, 0.344], ["Si", 0.9999, 0.748, 0.3435], ["Si", 0.2513, 0.5, 0.3418], ["Si", 0.501, 0.251, 0.3429], ["Si", 0.7506, 0.9992, 0.342], ["Si", 0.5028, 0.7523, 0.3433], ["Si", 0.7524, 0.5019, 0.3441], ["Si", 0.125, 0.125, 0.3001], ["Si", 0.375, 0.375, 0.3001], ["Si", 0.125, 0.625, 0.3001], ["Si", 0.375, 0.875, 0.3001], ["Si", 0.625, 0.125, 0.3001], ["Si", 0.875, 0.375, 0.3001], ["Si", 0.625, 0.625, 0.3001], ["Si", 0.875, 0.875, 0.3001], ["Si", 0.0, 0.0, 0.2572], ["Si", 0.25, 0.25, 0.2572], ["Si", 0.0, 0.5, 0.2572], ["Si", 0.25, 0.75, 0.2572], ["Si", 0.5, 0.0, 0.2572], ["Si", 0.75, 0.25, 0.2572], ["Si", 0.5, 0.5, 0.2572], ["Si", 0.75, 0.75, 0.2572], ["Si", 0.125, 0.375, 0.2144], ["Si", 0.375, 0.125, 0.2144], ["Si", 0.125, 0.875, 0.2144], ["Si", 0.375, 0.625, 0.2144], ["Si", 0.625, 0.375, 0.2144], ["Si", 0.875, 0.125, 0.2144], ["Si", 0.625, 0.875, 0.2144], ["Si", 0.875, 0.625, 0.2144], ["Si", 0.0, 0.25, 0.1715], ["Si", 0.25, 0.0, 0.1715], ["Si", 0.0, 0.75, 0.1715], ["Si", 0.25, 0.5, 0.1715], ["Si", 0.5, 0.25, 0.1715], ["Si", 0.75, 0.0, 0.1715], ["Si", 0.5, 0.75, 0.1715], ["Si", 0.75, 0.5, 0.1715], ["Si", 0.125, 0.125, 0.1286], ["Si", 0.375, 0.375, 0.1286], ["Si", 0.125, 0.625, 0.1286], ["Si", 0.375, 0.875, 0.1286], ["Si", 0.625, 0.125, 0.1286], ["Si", 0.875, 0.375, 0.1286], ["Si", 0.625, 0.625, 0.1286], ["Si", 0.875, 0.875, 0.1286], ["Si", 0.9983, 0.0015, 0.0858], ["Si", 0.2452, 0.2535, 0.0858], ["Si", 0.0, 0.4999, 0.084], ["Si", 0.2468, 0.7525, 0.0854], ["Si", 0.4967, 0.003, 0.0849], ["Si", 0.7501, 0.2499, 0.0848], ["Si", 0.5002, 0.5004, 0.0875], ["Si", 0.7485, 0.7513, 0.0863], ["Si", 0.1199, 0.3711, 0.0393], ["Si", 0.3678, 0.1294, 0.0427], ["Si", 0.1244, 0.8805, 0.042], ["Si", 0.3681, 0.6179, 0.0455], ["Si", 0.6282, 0.3829, 0.0438], ["Si", 0.8713, 0.1215, 0.0414], ["Si", 0.6212, 0.8741, 0.0429], ["Si", 0.8752, 0.6305, 0.0426], ["Si", 0.0082, 0.2265, 0.9962], ["Si", 0.2239, 0.0267, 0.9979], ["Si", 0.9831, 0.7721, 1.0], ["Si", 0.2705, 0.4777, 0.9992], ["Si", 0.4819, 0.276, 0.0049], ["Si", 0.7666, 0.9737, 0.9992], ["Si", 0.5082, 0.7255, 0.0055], ["Si", 0.7317, 0.5285, 0.9997], ["La", 0.8499, 0.7163, 0.8097], ["O", 0.6385, 0.9327, 0.5425], ["O", 0.3753, 0.6088, 0.8731], ["O", 0.2902, 0.9716, 0.9565], ["O", 0.839, 0.8335, 0.6058], ["Ta", 0.8037, 0.3854, 0.8122], ["O", 0.9477, 0.6535, 0.7383], ["La", 0.7099, 0.2939, 0.9168], ["O", 0.5408, 0.8832, 0.727], ["O", 0.9861, 0.2072, 0.6391], ["La", 0.2508, 0.9803, 0.5106], ["La", 0.4212, 0.3833, 0.5202], ["O", 0.2419, 0.1027, 0.8297], ["O", 0.681, 0.6807, 0.5628], ["O", 0.7161, 0.7296, 0.4745], ["O", 0.6263, 0.1259, 0.4417], ["La", 0.2994, 0.3759, 0.7117], ["O", 0.2314, 0.2221, 0.4754], ["O", 0.6965, 0.0885, 0.7428], ["O", 0.8913, 0.3607, 0.5548], ["O", 0.6636, 0.1673, 0.5931], ["O", 0.7786, 0.4931, 0.9528], ["O", 0.3764, 0.8753, 0.5597], ["O", 0.1486, 0.5821, 0.5992], ["O", 0.9416, 0.2804, 0.9548], ["O", 0.7378, 0.5236, 0.786], ["O", 0.3986, 0.1628, 0.553], ["La", 0.6607, 0.3794, 0.6094], ["La", 0.2355, 0.7984, 0.6143], ["La", 0.5768, 0.6497, 0.9082], ["O", 0.9295, 0.6466, 0.5239], ["O", 0.1417, 0.3621, 0.8825], ["O", 0.0616, 0.7971, 0.8014], ["La", 0.341, 0.9887, 0.7046], ["O", 0.2195, 0.3671, 0.5595], ["O", 0.4343, 0.366, 0.6009], ["La", 0.213, 0.6336, 0.8169], ["O", 0.7481, 0.2896, 0.6723], ["O", 0.4159, 0.8467, 0.6518], ["Ta", 0.3061, 0.4939, 0.6065], ["O", 0.1897, 0.5587, 0.7414], ["La", 0.677, 0.1432, 0.5225], ["O", 0.8002, 0.867, 0.7618], ["La", 0.9189, 0.9882, 0.9057], ["O", 0.7142, 0.0167, 0.9536], ["La", 0.5173, 0.51, 0.8063], ["O", 0.8399, 0.5528, 0.6198], ["O", 0.6001, 0.5872, 0.6378], ["Ta", 0.0278, 0.5028, 0.741], ["La", 0.8546, 0.8439, 0.532], ["O", 0.4818, 0.8469, 0.8859], ["La", 0.5108, 0.9979, 0.6029], ["O", 0.0013, 0.0536, 0.8203], ["La", 0.0147, 0.4927, 0.9206], ["O", 0.9791, 0.4752, 0.7991], ["O", 0.1314, 0.6183, 0.4411], ["La", 0.9395, 0.2111, 0.7074], ["O", 0.1865, 0.9678, 0.7593], ["O", 0.119, 0.83, 0.5462], ["O", 0.2955, 0.8382, 0.8335], ["O", 0.6244, 0.3677, 0.535], ["La", 0.5177, 0.7644, 0.5157], ["O", 0.102, 0.6352, 0.8765], ["O", 0.7993, 0.2696, 0.47], ["O", 0.8797, 0.8775, 0.9838], ["La", 0.7894, 0.4985, 0.5065], ["La", 0.8414, 0.0617, 0.6185], ["O", 0.9735, 0.4302, 0.6913], ["La", 0.7727, 0.0476, 0.8112], ["O", 0.1671, 0.8867, 0.6735], ["O", 0.5488, 0.2181, 0.9645], ["O", 0.8841, 0.9958, 0.6933], ["O", 0.3807, 0.3771, 0.4406], ["O", 0.6536, 0.0107, 0.6598], ["La", 0.2372, 0.7631, 0.9176], ["O", 0.154, 0.1225, 0.5652], ["O", 0.4232, 0.6958, 0.7833], ["Ta", 0.7401, 0.6875, 0.6201], ["O", 0.6452, 0.3032, 0.8076], ["La", 0.0045, 0.4107, 0.6158], ["O", 0.3787, 0.3753, 0.985], ["O", 0.9956, 0.4444, 0.4727], ["O", 0.4622, 0.9648, 0.4717], ["O", 0.5655, 0.4484, 0.8892], ["Ta", 0.2764, 0.2127, 0.5923], ["La", 0.4944, 0.0207, 0.9309], ["Ta", 0.4769, 0.8171, 0.8263], ["O", 0.1125, 0.9181, 0.882], ["O", 0.3664, 0.5775, 0.5563], ["O", 0.5409, 0.9672, 0.8105], ["O", 0.0496, 0.0313, 0.4712], ["La", 0.5048, 0.68, 0.6951], ["O", 0.5239, 0.5406, 0.4726], ["La", 0.1003, 0.2641, 0.8203], ["O", 0.48, 0.1761, 0.8834], ["Ta", 0.7012, 0.9311, 0.7105], ["O", 0.3337, 0.1096, 0.6369], ["O", 0.0432, 0.7157, 0.9579], ["Ta", 0.1444, 0.9509, 0.8219], ["La", 0.0231, 0.856, 0.7242], ["O", 0.4909, 0.4625, 0.7316], ["O", 0.2833, 0.7677, 0.4748], ["O", 0.822, 0.8756, 0.8581], ["La", 0.4366, 0.1677, 0.8137], ["O", 0.339, 0.579, 0.6561], ["O", 0.843, 0.4174, 0.8681], ["La", 0.0116, 0.2285, 0.5116], ["O", 0.8787, 0.8774, 0.445], ["O", 0.8799, 0.2546, 0.7829], ["La", 0.1331, 0.6345, 0.5233], ["O", 0.6192, 0.629, 0.9891], ["O", 0.1128, 0.1213, 0.982], ["La", 0.614, 0.2752, 0.7241], ["O", 0.1149, 0.3192, 0.7472], ["O", 0.8015, 0.145, 0.8762], ["O", 0.4483, 0.7628, 0.9607], ["O", 0.3455, 0.3711, 0.82], ["O", 0.8707, 0.0744, 0.5407], ["O", 0.4112, 0.196, 0.7314], ["O", 0.713, 0.769, 0.6778], ["La", 0.3507, 0.3898, 0.8972], ["O", 0.2282, 0.5272, 0.9531], ["O", 0.6141, 0.7026, 0.8359], ["O", 0.225, 0.35, 0.6388]]}, "definitions": "The barrier for holes is the channel's valence edge less the insulator's, and that for electrons is the insulator's conduction edge less the channel's. By our own rule, the glass's valence edge passes over one filled level for every 20 anions, which in oxides usually puts it 0.2 to 0.7 eV under the highest, and with nitrogen can put it further. Its conduction edge passes over up to as many empty levels that are spread over fewer than ten atoms.", "run_times": ["r²SCAN and HSE06 on the channel's crystal in our DFT code (8 atoms): 26 s on 16 vCPUs (Intel Xeon).", "melt, quench and vibrations of the glass with PET-MAD, 6 runs (92 atoms): 777 to 932 s each on 4 vCPUs (Intel Xeon).", "r²SCAN relaxation of the glass in our DFT code, 6 runs (92 atoms): 192 to 1,017 s each on 16 vCPUs (AMD EPYC, Intel Xeon).", "levels of the glass in our DFT code, once with HSE06 and twice with dielectric-dependent PBE0, 6 runs (92 atoms): 218 to 322 s each on 16 vCPUs (AMD EPYC).", "melt and quench of the insulator on the channel with PET-MAD, 10 runs (212 atoms): 1,022 to 1,381 s each on 16 vCPUs (AMD EPYC).", "r²SCAN relaxation of the stack in our DFT code, 10 runs (212 atoms): 130 to 277 s each on 16 vCPUs (AMD EPYC, Intel Xeon)."]}